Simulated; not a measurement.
{"formula": "AgCd2GaS4", "space_group": "I-42m", "property": "large polarons", "method": {"name": "r²SCAN, by Fröhlich's model and Feynman's solution of it, from the band masses, the Born charges and the vibrations at Γ", "program": "dft", "known_error": "In our tests on six simple semiconductors and halides, the electrons' coupling lay within 20% of the value that follows from measurements in five (listed by Devreese, arXiv:cond-mat/0004497) and was half of it in CuCl (whose measured phonon we took from memory), and holes, edges of d or f bands and compounds of Pb, Bi or Po weren't tested."}, "notes": ["Masses are in electron masses, at the polar phonons' energy from each band edge, and α is the Fröhlich coupling. The model leaves out short-range forces, which can trap a carrier whatever its α.", "Here k is in the reciprocal vectors of the cell that is given.", "The remaining notes are on the crystal's structure and ground state.", "r²SCAN puts Cu's and Ag's filled d levels too high, so such a compound's gap is typically 0.6 to 1.1 eV too narrow, and can close."], "caution": "Some of these results are doubtful; see the notes after them.", "values": {"electron_frohlich_coupling": 0.513, "electron_polaron_binding_meV": 18, "electron_polaron_mass_m_e": 0.19, "hole_frohlich_coupling": 1.27, "hole_polaron_binding_meV": 45, "hole_polaron_mass_m_e": 1.3, "mean_longitudinal_polar_phonon_meV": 35}, "structure": {"cell": {"a": 5.829, "c": 11.036}, "sites": [["Ag", "2a", 0, 0, 0], ["Cd", "4d", 0, 0.5, 0.25], ["Ga", "2b", 0, 0, 0.5], ["S", "8i", 0.2292, 0.2292, 0.3834]], "relaxed_in": "r²SCAN", "starting_structure": "a calculated one from the Alexandria database"}, "ground_state": {"method": "r²SCAN", "program": "dft", "energy_above_hull_meV_per_atom": 1, "magnetic_order": "none"}, "notes_on_the_results": {"notes": ["ε∞ is 5.80 and ε₀ is 9.14, and 1/ε∞ − 1/ε₀, as a mean over directions, is 0.0629. The longitudinal polar modes that screen most lie between 21 and 45 meV.", "Electrons, at Γ: the conductivity mass is 0.17, and α uses ⟨√m⟩² = 0.17. Summed over the polar modes, α is 0.51, and with a mean phonon of 35 meV the length √(ħ/2mω) is 25.4 Å. The polaron is bound by 18.2 meV, and its mass is 0.19.", "Holes, at Γ: the conductivity mass is 0.92, and α uses ⟨√m⟩² = 1.0. Summed over the polar modes, α is 1.27, and with a mean phonon of 35 meV the length √(ħ/2mω) is 10.3 Å. The polaron is bound by 45.2 meV, and its mass is 1.3. With the band's anisotropy, the coupling adds to the polaron's mass, to first order, as α = 1.70 would in a round band. By direction and band, the masses run from about 0.21 to 2.2 or more, so one mass stands for them only roughly. Another valley at a point near k = (0.54, 0, 0), 0.12 eV further from the gap, is left out.", "Each band within 0.12 eV of an edge is calculated out to 0.4 Å⁻¹ from it, and interpolated smoothly between the calculated directions. The conductivity mass is from the carriers' mean squared speed in those bands, by Boltzmann's weights. Their kT is set to two fifths of the phonons' energy, so that a parabolic band's current would be carried at that energy.", "For the coupling and the range of masses, a band is taken as a parabola in each direction, which understates α and the polaron's mass where it flattens further out. Where it doesn't reach the phonons' energy, the parabola is fitted where it comes nearest to that, and is rough. In the coupling, a split-off band counts by its Boltzmann factor at 300 K, or is left out if it's over 0.04 eV away and flat in some direction. A polaron's mass is the conductivity mass times the factor that Feynman's whole solution gives for the ellipsoid that best fits its band.", "With so narrow a calculated gap, ε∞ and a light band's mass can be far off, and the polarons' values with them."]}, "run_times": {"this_property": ["r²SCAN DFPT Γ-point phonons, permittivity and Born charges with their ground state (8 atoms, 147 k-points, further k-points of its own for the field's response): 43 s on 16 vCPUs (AMD EPYC).", "r²SCAN single point with band energies, 5 runs (8 atoms, 75 k-points): from 9 s (bands at 8 k-points) to 1.9 min (bands at 169 k-points) on 4 vCPUs, summing to 2.8 min.", "Together these used 23 vCPU-minutes."]}}